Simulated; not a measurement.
{"formula": "MgFeO(BO3)", "space_group": "Pnma", "property": "infrared spectrum", "method": {"name": "r²SCAN+U (U = 2.5 eV on Fe), from the harmonic vibrations at Γ and the Born charges, with those charges from Berry phases, and with the electronic permittivity in HSE06", "program": "dft", "known_error": "In our tests of r²SCAN on 200 measured infrared and Raman lines of 41 crystals, half of the frequencies were within 1.6% and nine in ten within 7%, soft ones worst, but no intensity was compared with a measurement; none of those tests was on a magnet."}, "notes": ["In our tests HSE06's electronic permittivity was 5% below the measured one in MnO, and 7 to 25% below PBEsol+U's in four oxides.", "By symmetry, the optical modes are 14Ag + 7B1g + 14B2g + 7B3g, seen in Raman spectra alone; 13B1u + 6B2u + 13B3u, seen in infrared spectra alone; and 7Au, seen in neither.", "Only a few kinds of bond are examined in naming a mode's motion, so it may also stretch others.", "The magnetic order has less symmetry than the atoms, and the modes are averaged over its domains, so any splitting that it causes is left out.", "The lines are at their harmonic, transverse frequencies. Stability away from Γ wasn't calculated. Intensities are areas, averaged over directions and for a mole of the formula as it's written. A relative one has the largest as 100, and is null where symmetry forbids the line. Brackets give the direction of the field that is absorbed. Only the main shares of the kinetic energy are given.", "The remaining notes are on the crystal's structure and ground state.", "In our tests on oxides, the gap in r²SCAN with a U missed measured ones by 0.5 eV on average, and was about as often too wide as too narrow.", "r²SCAN+U can choose the wrong magnetic order, or give one to a crystal that really has none."], "caution": "Some of these results are doubtful; see the notes after them.", "values": {"infrared_active_lines": 32, "strongest_line_cm-1": 1158, "its_intensity_km_per_mol": 1397, "total_intensity_km_per_mol": 5941, "highest_polar_longitudinal_frequency_cm-1": 1469, "lines": [{"frequency_cm-1": 101, "symmetry": "Au", "relative_intensity": null, "raman_active": false, "kinetic_energy": "Fe 78%, O 22%"}, {"frequency_cm-1": 122, "symmetry": "Au", "relative_intensity": null, "raman_active": false, "kinetic_energy": "O 54%, Mg 44%"}, {"frequency_cm-1": 131, "symmetry": "B1g", "relative_intensity": null, "raman_active": true, "kinetic_energy": "O 41%, Mg 30%, Fe 27%"}, {"frequency_cm-1": 132, "symmetry": "B3g", "relative_intensity": null, "raman_active": true, "kinetic_energy": "O 68%, Mg 29%", "motion": "turns BO₃ groups"}, {"frequency_cm-1": 132, "symmetry": "Ag", "relative_intensity": null, "raman_active": true, "kinetic_energy": "Fe 80%"}, {"frequency_cm-1": 152, "symmetry": "B1u (∥ c)", "relative_intensity": 0, "raman_active": false, "kinetic_energy": "Fe 63%, O 30%"}, {"frequency_cm-1": 154, "symmetry": "B2u (∥ b)", "relative_intensity": 6, "raman_active": false, "kinetic_energy": "Fe 49%, O 26%, Mg 19%"}, {"frequency_cm-1": 159, "symmetry": "B2g", "relative_intensity": null, "raman_active": true, "kinetic_energy": "Fe 65%, O 18%, Mg 16%"}, {"frequency_cm-1": 164, "symmetry": "B3u (∥ a)", "relative_intensity": 0, "raman_active": false, "kinetic_energy": "Fe 59%, Mg 25%"}, {"frequency_cm-1": 167, "symmetry": "B3g", "relative_intensity": null, "raman_active": true, "kinetic_energy": "Fe 83%"}, {"frequency_cm-1": 170, "symmetry": "Ag", "relative_intensity": null, "raman_active": true, "kinetic_energy": "O 43%, Mg 34%"}, {"frequency_cm-1": 183, "symmetry": "B1g", "relative_intensity": null, "raman_active": true, "kinetic_energy": "Fe 64%, Mg 18%, O 17%"}, {"frequency_cm-1": 196, "symmetry": "B2u (∥ b)", "relative_intensity": 13, "raman_active": false, "kinetic_energy": "O 78%, Mg 17%", "motion": "turns BO₃ groups"}, {"frequency_cm-1": 196, "symmetry": "B3u (∥ a)", "relative_intensity": 2, "raman_active": false, "kinetic_energy": "O 72%, Fe 17%"}, {"frequency_cm-1": 201, "symmetry": "B1u (∥ c)", "relative_intensity": 11, "raman_active": false, "kinetic_energy": "O 60%, Fe 33%"}, {"frequency_cm-1": 201, "symmetry": "Ag", "relative_intensity": null, "raman_active": true, "kinetic_energy": "O 41%, Mg 31%, Fe 23%"}, {"frequency_cm-1": 202, "symmetry": "B3g", "relative_intensity": null, "raman_active": true, "kinetic_energy": "O 51%, Mg 25%", "motion": "shifts BO₃ groups"}, {"frequency_cm-1": 226, "symmetry": "B1g", "relative_intensity": null, "raman_active": true, "kinetic_energy": "O 87%", "motion": "turns BO₃ groups"}, {"frequency_cm-1": 232, "symmetry": "Au", "relative_intensity": null, "raman_active": false, "kinetic_energy": "O 84%", "motion": "turns BO₃ groups"}, {"frequency_cm-1": 238, "symmetry": "B3u (∥ a)", "relative_intensity": 3, "raman_active": false, "kinetic_energy": "Fe 38%, O 37%, Mg 22%"}, {"frequency_cm-1": 239, "symmetry": "Au", "relative_intensity": null, "raman_active": false, "kinetic_energy": "O 83%, B 15%", "motion": "shifts BO₃ groups"}, {"frequency_cm-1": 242, "symmetry": "B1g", "relative_intensity": null, "raman_active": true, "kinetic_energy": "O 89%", "motion": "turns BO₃ groups"}, {"frequency_cm-1": 251, "symmetry": "B2g", "relative_intensity": null, "raman_active": true, "kinetic_energy": "O 56%, Fe 20%, Mg 20%"}, {"frequency_cm-1": 270, "symmetry": "Ag", "relative_intensity": null, "raman_active": true, "kinetic_energy": "O 73%, Mg 17%", "motion": "shifts BO₃ groups"}, {"frequency_cm-1": 275, "symmetry": "B2u (∥ b)", "relative_intensity": 0, "raman_active": false, "kinetic_energy": "O 99%", "motion": "turns BO₃ groups"}, {"frequency_cm-1": 278, "symmetry": "B3g", "relative_intensity": null, "raman_active": true, "kinetic_energy": "O 100%", "motion": "turns BO₃ groups"}, {"frequency_cm-1": 278, "symmetry": "B2g", "relative_intensity": null, "raman_active": true, "kinetic_energy": "Fe 62%, O 30%"}, {"frequency_cm-1": 292, "symmetry": "B1u (∥ c)", "relative_intensity": 0, "raman_active": false, "kinetic_energy": "Mg 43%, O 33%, Fe 17%"}, {"frequency_cm-1": 303, "symmetry": "B1u (∥ c)", "relative_intensity": 5, "raman_active": false, "kinetic_energy": "O 57%, Mg 26%"}, {"frequency_cm-1": 322, "symmetry": "B2g", "relative_intensity": null, "raman_active": true, "kinetic_energy": "Mg 61%, O 31%"}, {"frequency_cm-1": 341, "symmetry": "B3u (∥ a)", "relative_intensity": 6, "raman_active": false, "kinetic_energy": "Mg 50%, O 32%, Fe 17%"}, {"frequency_cm-1": 344, "symmetry": "B2g", "relative_intensity": null, "raman_active": true, "kinetic_energy": "O 54%, Mg 36%"}, {"frequency_cm-1": 345, "symmetry": "Ag", "relative_intensity": null, "raman_active": true, "kinetic_energy": "Mg 40%, O 38%, Fe 19%", "motion": "stretches Mg–O"}, {"frequency_cm-1": 351, "symmetry": "B1u (∥ c)", "relative_intensity": 16, "raman_active": false, "kinetic_energy": "Mg 61%, O 35%", "motion": "stretches Mg–O"}, {"frequency_cm-1": 372, "symmetry": "B2g", "relative_intensity": null, "raman_active": true, "kinetic_energy": "O 50%, Mg 26%", "motion": "stretches Mg–O"}, {"frequency_cm-1": 372, "symmetry": "Ag", "relative_intensity": null, "raman_active": true, "kinetic_energy": "O 67%, Fe 21%", "motion": "stretches Fe–O and Mg–O"}, {"frequency_cm-1": 377, "symmetry": "B3u (∥ a)", "relative_intensity": 6, "raman_active": false, "kinetic_energy": "O 58%, Mg 33%", "motion": "stretches Mg–O"}, {"frequency_cm-1": 384, "symmetry": "B3u (∥ a)", "relative_intensity": 49, "raman_active": false, "kinetic_energy": "O 49%, Mg 42%", "motion": "stretches Mg–O and Fe–O"}, {"frequency_cm-1": 390, "symmetry": "B1u (∥ c)", "relative_intensity": 13, "raman_active": false, "kinetic_energy": "O 61%, Mg 27%"}, {"frequency_cm-1": 393, "symmetry": "Ag", "relative_intensity": null, "raman_active": true, "kinetic_energy": "O 56%, Mg 42%", "motion": "stretches Mg–O and Fe–O"}, {"frequency_cm-1": 411, "symmetry": "B2u (∥ b)", "relative_intensity": 47, "raman_active": false, "kinetic_energy": "O 58%, Mg 33%", "motion": "stretches Mg–O"}, {"frequency_cm-1": 412, "symmetry": "Au", "relative_intensity": null, "raman_active": false, "kinetic_energy": "O 57%, Mg 34%", "motion": "stretches Mg–O"}, {"frequency_cm-1": 418, "symmetry": "B2g", "relative_intensity": null, "raman_active": true, "kinetic_energy": "O 90%", "motion": "stretches Fe–O"}, {"frequency_cm-1": 424, "symmetry": "B1g", "relative_intensity": null, "raman_active": true, "kinetic_energy": "O 49%, Mg 43%", "motion": "stretches Mg–O"}, {"frequency_cm-1": 425, "symmetry": "B3g", "relative_intensity": null, "raman_active": true, "kinetic_energy": "O 51%, Mg 43%", "motion": "stretches Mg–O"}, {"frequency_cm-1": 426, "symmetry": "Ag", "relative_intensity": null, "raman_active": true, "kinetic_energy": "O 46%, Fe 39%", "motion": "stretches Fe–O"}, {"frequency_cm-1": 427, "symmetry": "B2u (∥ b)", "relative_intensity": 10, "raman_active": false, "kinetic_energy": "O 73%", "motion": "stretches Fe–O and Mg–O"}, {"frequency_cm-1": 427, "symmetry": "Au", "relative_intensity": null, "raman_active": false, "kinetic_energy": "O 77%", "motion": "stretches Fe–O and Mg–O"}, {"frequency_cm-1": 463, "symmetry": "B2g", "relative_intensity": null, "raman_active": true, "kinetic_energy": "O 44%, Mg 25%, Fe 21%"}, {"frequency_cm-1": 478, "symmetry": "B1u (∥ c)", "relative_intensity": 21, "raman_active": false, "kinetic_energy": "O 83%", "motion": "stretches Fe–O"}, {"frequency_cm-1": 484, "symmetry": "B1g", "relative_intensity": null, "raman_active": true, "kinetic_energy": "O 93%", "motion": "stretches Fe–O"}, {"frequency_cm-1": 485, "symmetry": "B3g", "relative_intensity": null, "raman_active": true, "kinetic_energy": "O 93%", "motion": "stretches Fe–O"}, {"frequency_cm-1": 489, "symmetry": "B3u (∥ a)", "relative_intensity": 4, "raman_active": false, "kinetic_energy": "O 82%", "motion": "stretches Fe–O"}, {"frequency_cm-1": 519, "symmetry": "B3u (∥ a)", "relative_intensity": 3, "raman_active": false, "kinetic_energy": "O 84%", "motion": "stretches Fe–O and Mg–O"}, {"frequency_cm-1": 567, "symmetry": "B1u (∥ c)", "relative_intensity": 0, "raman_active": false, "kinetic_energy": "O 73%", "motion": "stretches Fe–O"}, {"frequency_cm-1": 579, "symmetry": "B2g", "relative_intensity": null, "raman_active": true, "kinetic_energy": "O 93%", "motion": "stretches Mg–O and Fe–O"}, {"frequency_cm-1": 582, "symmetry": "Ag", "relative_intensity": null, "raman_active": true, "kinetic_energy": "O 98%", "motion": "stretches Mg–O and Fe–O"}, {"frequency_cm-1": 616, "symmetry": "B3u (∥ a)", "relative_intensity": 0, "raman_active": false, "kinetic_energy": "O 88%", "motion": "bends BO₃ groups"}, {"frequency_cm-1": 622, "symmetry": "B1u (∥ c)", "relative_intensity": 0, "raman_active": false, "kinetic_energy": "O 90%", "motion": "bends BO₃ groups"}, {"frequency_cm-1": 626, "symmetry": "B2g", "relative_intensity": null, "raman_active": true, "kinetic_energy": "O 89%", "motion": "bends BO₃ groups"}, {"frequency_cm-1": 630, "symmetry": "Ag", "relative_intensity": null, "raman_active": true, "kinetic_energy": "O 89%", "motion": "bends BO₃ groups"}, {"frequency_cm-1": 648, "symmetry": "Ag", "relative_intensity": null, "raman_active": true, "kinetic_energy": "O 88%", "motion": "bends BO₃ groups"}, {"frequency_cm-1": 648, "symmetry": "B3u (∥ a)", "relative_intensity": 0, "raman_active": false, "kinetic_energy": "O 89%", "motion": "bends BO₃ groups"}, {"frequency_cm-1": 649, "symmetry": "B1u (∥ c)", "relative_intensity": 0, "raman_active": false, "kinetic_energy": "O 88%", "motion": "bends BO₃ groups"}, {"frequency_cm-1": 650, "symmetry": "B2g", "relative_intensity": null, "raman_active": true, "kinetic_energy": "O 91%", "motion": "bends BO₃ groups"}, {"frequency_cm-1": 719, "symmetry": "Au", "relative_intensity": null, "raman_active": false, "kinetic_energy": "B 77%, O 23%", "motion": "bends BO₃ groups"}, {"frequency_cm-1": 720, "symmetry": "B2u (∥ b)", "relative_intensity": 17, "raman_active": false, "kinetic_energy": "B 76%, O 23%", "motion": "bends BO₃ groups"}, {"frequency_cm-1": 721, "symmetry": "B3g", "relative_intensity": null, "raman_active": true, "kinetic_energy": "B 76%, O 24%", "motion": "bends BO₃ groups"}, {"frequency_cm-1": 721, "symmetry": "B1g", "relative_intensity": null, "raman_active": true, "kinetic_energy": "B 75%, O 24%", "motion": "bends BO₃ groups"}, {"frequency_cm-1": 942, "symmetry": "B3u (∥ a)", "relative_intensity": 3, "raman_active": false, "kinetic_energy": "O 95%", "motion": "stretches B–O symmetrically"}, {"frequency_cm-1": 948, "symmetry": "B2g", "relative_intensity": null, "raman_active": true, "kinetic_energy": "O 96%", "motion": "stretches B–O symmetrically"}, {"frequency_cm-1": 953, "symmetry": "B1u (∥ c)", "relative_intensity": 0, "raman_active": false, "kinetic_energy": "O 97%", "motion": "stretches B–O symmetrically"}, {"frequency_cm-1": 961, "symmetry": "Ag", "relative_intensity": null, "raman_active": true, "kinetic_energy": "O 98%", "motion": "stretches B–O symmetrically"}, {"frequency_cm-1": 1155, "symmetry": "Ag", "relative_intensity": null, "raman_active": true, "kinetic_energy": "B 77%, O 23%", "motion": "stretches B–O antisymmetrically"}, {"frequency_cm-1": 1158, "symmetry": "B1u (∥ c)", "relative_intensity": 100, "raman_active": false, "kinetic_energy": "B 78%, O 22%", "motion": "stretches B–O antisymmetrically"}, {"frequency_cm-1": 1249, "symmetry": "B3u (∥ a)", "relative_intensity": 0, "raman_active": false, "kinetic_energy": "B 71%, O 28%", "motion": "stretches B–O antisymmetrically"}, {"frequency_cm-1": 1283, "symmetry": "B2g", "relative_intensity": null, "raman_active": true, "kinetic_energy": "B 71%, O 28%", "motion": "stretches B–O antisymmetrically"}, {"frequency_cm-1": 1369, "symmetry": "B3u (∥ a)", "relative_intensity": 86, "raman_active": false, "kinetic_energy": "B 70%, O 30%", "motion": "stretches B–O antisymmetrically"}, {"frequency_cm-1": 1390, "symmetry": "Ag", "relative_intensity": null, "raman_active": true, "kinetic_energy": "B 72%, O 28%", "motion": "stretches B–O antisymmetrically"}, {"frequency_cm-1": 1416, "symmetry": "B2g", "relative_intensity": null, "raman_active": true, "kinetic_energy": "B 70%, O 30%", "motion": "stretches B–O antisymmetrically"}, {"frequency_cm-1": 1416, "symmetry": "B1u (∥ c)", "relative_intensity": 0, "raman_active": false, "kinetic_energy": "B 68%, O 31%", "motion": "stretches B–O antisymmetrically"}]}, "structure": {"cell": {"a": 9.279, "b": 3.099, "c": 9.394}, "sites": [["Mg", "4c", 0.1023, 0.25, 0.1858], ["Fe", "4c", 0.116, 0.25, 0.5721], ["B", "4c", 0.1678, 0.25, 0.8724], ["O", "4c", 0.008, 0.25, 0.3853], ["O", "4c", 0.0236, 0.25, 0.8665], ["O", "4c", 0.24, 0.25, 0.0031], ["O", "4c", 0.248, 0.25, 0.7465]], "relaxed_in": "r²SCAN+U (U = 2.5 eV on Fe)", "starting_structure": "a calculated one from the Materials Project"}, "ground_state": {"method": "r²SCAN+U", "program": "dft", "energy_above_hull_meV_per_atom": 8, "magnetic_order": "antiferromagnetic"}, "notes_on_the_results": {"notes": ["The second strongest line, at 1369 cm⁻¹, is 86% as strong as the strongest, so a small error could make them change places.", "The Born charges, as means over directions and each element's atoms, are 2.21 for Mg, 3.43 for Fe, 2.17 for B and −1.95 for O. A line's dipole needn't follow from the mean Born charges, since their principal values run from 2.67 to 4.20 for Fe, from 0.69 to 3.48 for B and from −2.98 to −1.23 for O."]}, "run_times": {"this_property": ["r²SCAN+U finite-difference Γ-point phonons with their ground state (56 atoms, 24 k-points, spin-polarised): 33 min on 16 vCPUs (AMD EPYC).", "r²SCAN+U single point with Berry-phase polarisation, 43 runs (56 atoms, 60 k-points, spin-polarised): 39 s to 1.8 min each on 16 vCPUs, summing to 56 min.", "HSE06 single point (56 atoms, 12 k-points, spin-polarised): 99 s on 16 vCPUs (AMD EPYC).", "HSE06 DFPT permittivity and Born charges with their ground state (56 atoms, 12 k-points, further k-points of its own for the field's response, spin-polarised): 17 min on 32 vCPUs (AMD EPYC).", "Together these used 33 vCPU-hours."]}}